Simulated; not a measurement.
{"formula": "ScVO2(SeO3)2", "space_group": "P2_1/c", "property": "dielectric response", "method": {"name": "r²SCAN perturbation theory, at 0 K", "program": "dft", "known_error": "In our tests against measurements, in r²SCAN, electronic permittivities under 5, in transition metals' compounds, were typically 10% off (4 crystals), and static ones under 20 were 4% off (85, mostly measured at room temperature)."}, "notes": ["The indices and the reflectance, at normal incidence, hold well below the gap and above the vibrations, and the polarisability is by Clausius and Mossotti's relation. A single permittivity is a mean over directions, and the single index and the reflectance follow from the mean electronic permittivity. The principal indices are listed lowest first, and the birefringence is their spread.", "Tensors have x along a and y in the plane of a and b, and a Born tensor is that of the atom at its site's listed position, with a row for each direction of the field. An element's sites are numbered in the structure's order.", "The listed frequencies are harmonic, at Γ and transverse, with each degenerate set given once. Stability away from Γ wasn't calculated.", "The remaining notes are on the crystal's structure and ground state.", "In our tests on thirteen oxides of pentavalent V, the gap in r²SCAN was from 13% narrower than the measured one to 30% wider, and more often wider."], "structure": {"cell": {"a": 9.005, "b": 5.138, "c": 15.037, "beta": 110.46}, "sites": [["Sc", "4e", 0.1927, 0.1954, 0.1105], ["V", "4e", 0.3715, 0.6472, 0.0162], ["Se", "4e", 0.06, 0.1942, 0.3697], ["Se", "4e", 0.3939, 0.7092, 0.8045], ["O", "4e", 0.0023, 0.5219, 0.5997], ["O", "4e", 0.1072, 0.5123, 0.1645], ["O", "4e", 0.1593, 0.0801, 0.4841], ["O", "4e", 0.2959, 0.7268, 0.8839], ["O", "4e", 0.3001, 0.6107, 0.5609], ["O", "4e", 0.3193, 0.0662, 0.2475], ["O", "4e", 0.4167, 0.0972, 0.6266], ["O", "4e", 0.4403, 0.2122, 0.4597]], "relaxed_in": "r²SCAN", "starting_structure": "a measured one from the Crystallography Open Database"}, "values": {"static_permittivity": 12.3, "electronic_permittivity": 3.89, "ionic_permittivity": 8.38, "refractive_index": 1.97, "principal_refractive_indices": [1.92, 1.975, 2.02], "birefringence": 0.1, "reflectance_below_the_gap": 0.107, "electronic_polarisability_Å3_per_formula_unit": 19.1, "static_permittivity_tensor": [[15.5, 0, 0.5], [0, 9.83, 0], [0.5, 0, 11.5]], "electronic_permittivity_tensor": [[4.03, 0, 0.08], [0, 3.69, 0], [0.08, 0, 3.95]], "born_charges_e": [{"site": "Sc", "mean": 4.73, "tensor": [[4.89, -0.6, -0.35], [-0.06, 5.04, 0.08], [-0.18, -0.39, 4.27]]}, {"site": "V", "mean": 4.28, "tensor": [[5.08, -0.95, -0.65], [-0.67, 3.45, 0.02], [-0.18, -0.32, 4.31]]}, {"site": "Se1", "mean": 3.11, "tensor": [[3.23, -0.52, 1.38], [0.24, 3.46, 0.55], [0.85, 0.01, 2.65]]}, {"site": "Se2", "mean": 3.03, "tensor": [[2.86, -0.4, 0.05], [-0.09, 2.08, 0.2], [0.02, 1.03, 4.16]]}, {"site": "O1", "mean": -2.01, "tensor": [[-2.34, 1.21, 0.04], [1.51, -2.78, -0.55], [-0.1, 0.11, -0.9]]}, {"site": "O2", "mean": -2.06, "tensor": [[-2.44, 1.13, -0.04], [1.57, -2.49, -0.22], [-0.76, 0.34, -1.25]]}, {"site": "O3", "mean": -2.03, "tensor": [[-2.0, 0.93, -1.38], [0.49, -1.37, 0], [-0.27, 0.07, -2.73]]}, {"site": "O4", "mean": -1.8, "tensor": [[-1.43, -0.16, 0.95], [0.1, -0.7, -0.03], [1.0, 0.42, -3.28]]}, {"site": "O5", "mean": -2.13, "tensor": [[-2.27, -1.9, 1.0], [-1.55, -2.8, 0.97], [0.78, 0.94, -1.32]]}, {"site": "O6", "mean": -1.89, "tensor": [[-1.03, 0.23, -0.2], [0.2, -1.65, 0.64], [-0.54, 2.04, -2.99]]}, {"site": "O7", "mean": -1.95, "tensor": [[-2.1, -0.32, -0.66], [0.37, -1.45, -0.56], [-0.53, -0.92, -2.28]]}, {"site": "O8", "mean": -1.3, "tensor": [[-2.45, -0.26, -0.14], [-0.17, -0.8, 0], [-0.11, -0.03, -0.66]]}], "infrared_active_frequencies_cm-1": [42, 56, 76, 83, 95, 95, 109, 113, 114, 121, 126, 149, 157, 162, 170, 184, 185, 196, 207, 213, 216, 234, 237, 245, 248, 257, 262, 270, 275, 280, 295, 317, 319, 342, 355, 366, 372, 384, 385, 386, 390, 393, 400, 403, 407, 432, 435, 476, 482, 498, 504, 530, 532, 613, 643, 693, 693, 715, 718, 732, 761, 846, 853, 860, 866, 923, 926, 958, 962], "permittivity_that_each_adds": [0.04, 0.08, 0.16, 0.35, 0.13, 0.12, 0.0, 0.0, 0.86, 0.22, 0.74, 0.01, 0.13, 0.06, 0.07, 0.0, 0.18, 0.08, 0.07, 0.45, 0.03, 0.0, 0.38, 0.12, 0.04, 0.0, 0.02, 0.07, 0.01, 0.22, 0.23, 0.3, 0.09, 0.65, 0.03, 0.04, 0.06, 0.02, 0.08, 0.17, 0.05, 0.08, 0.1, 0.09, 0.02, 0.01, 0.04, 0.09, 0.03, 0.07, 0.0, 0.1, 0.08, 0.43, 0.01, 0.22, 0.02, 0.21, 0.01, 0.08, 0.01, 0.19, 0.02, 0.02, 0.01, 0.06, 0.01, 0.01, 0.02], "other_optical_frequencies_cm-1": [70, 75, 79, 81, 84, 95, 105, 111, 120, 121, 144, 152, 156, 157, 163, 166, 170, 173, 206, 211, 214, 217, 219, 240, 247, 251, 252, 257, 264, 268, 292, 292, 311, 312, 316, 323, 341, 341, 357, 359, 362, 371, 394, 396, 408, 409, 416, 432, 458, 459, 471, 473, 500, 502, 534, 539, 600, 611, 668, 671, 722, 730, 739, 784, 853, 862, 876, 888, 911, 912, 960, 964], "highest_polar_longitudinal_frequency_cm-1": 990}, "ground_state": {"method": "r²SCAN", "program": "dft", "energy_above_hull_meV_per_atom": 0, "magnetic_order": "none"}, "notes_on_the_results": {"notes": ["Of the 8.38 that the ions add to the mean permittivity, 0.86 comes from the vibration at 114 cm⁻¹ (kinetic energy 65% O, 20% Se and 14% V) and 0.74 from that at 126 cm⁻¹ (77% O). The lowest vibration that adds 0.1 or more is at 76 cm⁻¹ (49% O, 35% Se and 15% V), and adds 0.16. The polar vibrations' mean frequency, weighted by what each adds and taken over inverse squares, is 161 cm⁻¹. That leaves out those under 56 cm⁻¹, which together add only 0.04.", "The lowest optical vibration's kinetic energy is 43% Se, 37% O and 10% Sc, and the highest one's 74% O and 25% V.", "The structure's symmetry forbids piezoelectricity.", "The remaining notes are on the crystal's structure and ground state.", "Another structure of this formula, a measured one (COD 4336279) in space group P2_1/c too but with its atoms arranged differently, lies 7 meV per atom above the crystal."]}, "run_times": {"this_property": ["r²SCAN DFPT Γ-point phonons, permittivity and Born charges with their ground state (48 atoms, 18 k-points, further k-points of its own for the field's response): 2.5 min on 16 vCPUs (AMD EPYC)."]}}